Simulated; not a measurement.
{"formula": "Rb2NpPuS4", "space_group": "P2/m", "property": "magnetic ground state among collinear orders", "method": {"name": "r²SCAN+rVV10", "program": "dft", "known_error": "On compounds of Ce, Yb and the actinides in our tests, it told rightly whether a magnet has a net moment or is an antiferromagnet in 29 of 41, and gave moments to 30 of 43 that have no magnetic order."}, "notes": ["The moments are spins alone, and a site's is that within a sphere whose radius is about 0.4 of its atom's shortest bond.", "A label such as S1 counts that element's sites, in the structure's order.", "The values with spin–orbit coupling rest on a further run, with no atom moved and the spins started along c. All the others leave it out. A small change in an actinide's spin doesn't show that the coupling matters little.", "A partly filled 5f shell has several states in r²SCAN, and a calculation can end in one that is up to 0.1 eV per atom above the lowest, with another gap and another ranking of the magnetic orders.", "The moments on neptunium and plutonium are the spins alone, without the orbital moment, which opposes the spin and is usually as large or larger. The real moments on neptunium and plutonium, and their order, may be quite different, or they may vanish. With five 5f electrons plutonium's real moment is about 1 μB at most, and with six it is zero, so a larger spin here doesn't mean a larger real moment.", "r²SCAN puts the filled 5f levels of neptunium and plutonium too high and the empty ones too low, so the real gap may be much wider than r²SCAN's."], "caution": "Some of these results are doubtful; see the notes after them.", "values": {"magnetic_order": "ferromagnetic", "kind_of_order_is_decided_in_this_method": false, "net_moment_μB_per_formula_unit": 9.0, "magnetisation_T": 0.46, "site_moments_μB": {"Np": 3.64, "Pu": 4.78, "S1": -0.04, "S2": -0.06}, "with_spin_orbit": {"sizes_of_spin_moments_μB": {"Np": 3.49, "Pu": 4.6}, "net_spin_moment_μB_per_formula_unit": 8.72}, "without_it_on_the_same_k_points": {"sizes_of_spin_moments_μB": {"Np": 3.64, "Pu": 4.78}, "net_spin_moment_μB_per_formula_unit": 9.0}, "list_of_orders": null}, "structure": {"cell": {"a": 7.187, "b": 4.18, "c": 7.959, "beta": 107.64}, "sites": [["Rb", "1a", 0, 0, 0], ["Rb", "1e", 0.5, 0.5, 0], ["Np", "1f", 0, 0.5, 0.5], ["Pu", "1g", 0.5, 0, 0.5], ["S", "2m", 0.2326, 0, 0.6965], ["S", "2n", 0.2683, 0.5, 0.3042]], "relaxed_in": "r²SCAN+rVV10", "starting_structure": "a calculated one from the Alexandria database"}, "ground_state": {"method": "r²SCAN+rVV10", "program": "dft", "energy_above_hull_meV_per_atom": 0}, "notes_on_the_results": {"notes": ["A run with spin–orbit coupling can settle in several states, so it was started both afresh and from the saved density of a run without the coupling. The start from the density gives the values with the coupling, since it ended 84 meV per Np or Pu atom below the fresh start, which had a gap of 0.15 eV. These starts can't rule out a still lower state. Each run that read the density was on the DFT code, and its time includes a repeat of the run that saved it.", "The magnetic order is undecided, since the lowest states are too close to rank with confidence. One of them has opposed spins and no net moment, and the values are for another.", "This is the lowest state found from 12 collinear starts. With the full k-points, and relaxed only where that promised a gain, the best other state lies 0.1 meV per Np or Pu atom higher.", "The runs that ranked the magnetic orders may have filled the f orbitals differently, so the energies of the first, rougher runs aren't listed."]}}